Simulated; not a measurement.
{"formula": "Ba2Pd6InSi", "space_group": "R-3m", "property": "electric field gradients and quadrupole couplings", "method": {"name": "r²SCAN", "program": "our DFT code", "known_error": "In our tests on 74 crystals, 83 quadrupole couplings of various elements lay typically 10% from the measured ones, and within 25% four times in five, though small ones can be far off."}, "notes": ["The gradients are for atoms at rest. Vzz is the tensor's principal value of largest size. A coupling is the size of eQVzz/h, for the isotope's tabulated quadrupole moment Q (Stone, IAEA, INDC(NDS)-0833, 2021).", "Spin–orbit coupling is left out, which can move the gradients at and beside In. In our tests it moved some heavy elements' by next to nothing, and Bi's in Bi₂Se₃ by over half.", "The gradient at Pd is what is left of large parts that cancel. In our repeats of gradients over 0.3 × 10²¹ V/m² that passed our other checks, our DFT code's and VASP's sizes differed by over a quarter at 3 of 36 sites of Pd and 12 of 55 of Pt."], "caution": "Some of these results are doubtful; see the notes after them.", "structure": {"cell": {"a": 6.616, "c": 17.868}, "sites": [["Ba", "6c", 0, 0, 0.2832], ["Pd", "18h", 0.1394, 0.8606, 0.1201], ["In", "3a", 0, 0, 0], ["Si", "3b", 0, 0, 0.5]], "relaxed_in": "r²SCAN", "starting_structure": "a calculated one from the Alexandria database"}, "values": {"sites": {"Ba": {"Vzz_1e21_V_per_m2": -2.67, "asymmetry": 0.0, "isotope": "137Ba", "quadrupole_coupling_size_MHz": 15.2, "highest_NQR_line_MHz": 7.6}, "Pd": {"Vzz_1e21_V_per_m2": 8.99, "asymmetry": 0.79, "isotope": "105Pd", "quadrupole_coupling_size_MHz": 143, "highest_NQR_line_MHz": 39.3}, "In": {"Vzz_1e21_V_per_m2": -25.3, "asymmetry": 0.0, "Vzz_axis": "along c", "isotope": "115In", "quadrupole_coupling_size_MHz": 472, "highest_NQR_line_MHz": 78.7}, "Si": {"Vzz_1e21_V_per_m2": 5.16, "asymmetry": 0.0}}}, "ground_state": {"method": "r²SCAN", "program": "our DFT code", "energy_above_hull_meV_per_atom": 30, "magnetic_order": "none"}, "notes_on_the_results": {"notes": ["By Löwdin's projections, In's p orbital along the axis of Vzz holds 0.98 electrons, and the two across it 0.66 each on average. These counts move charge from anions to cations, so they compare only between sites with like neighbours, and to about 0.03 electron. In our tests such counts followed large changes of a gradient, but not always those of about 10%.", "At Ba, Pd and Si, a coarser mesh of k-points may change the gradient by up to a quarter, or by 0.04 × 10²¹ V/m² where it is small."]}, "run_times": {"this_property": ["Our DFT code, r²SCAN single point with electric field gradients, 2 runs (10 atoms): 15 s (1,024 k-points) and 19 s (2,000 k-points) on 16 vCPUs (AMD EPYC).", "Our DFT code, r²SCAN single point (10 atoms, 432 k-points): 23 s on 4 vCPUs (AMD EPYC).", "Together these used 11 vCPU-minutes."]}}